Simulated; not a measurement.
{"formula": "KLi6BiO6", "space_group": "R-3m", "property": "Seebeck coefficient against doping and temperature", "of": {"carriers": "holes"}, "method": {"name": "Boltzmann equation at a constant relaxation time, on r²SCAN's bands with spin–orbit coupling", "program": "The DFT code and BoltzTraP2 26.3.1", "known_error": "In our only tests with gaps over 1 eV in r²SCAN, on three oxides and TiCoSb, whose gaps reach 2.2 eV, it fell short of all 14 measured coefficients, typically by a third."}, "notes": ["BoltzTraP2 interpolated the bands from 181 k-points that symmetry leaves distinct, and misses further points near the edges by about 1 meV.", "Each mass is that of one parabolic band with as many holes and the same conductivity or Seebeck coefficient.", "The values without an axis are for grains of all orientations side by side.", "While one sign of carrier conducts, the coefficient depends on how the relaxation time changes with energy, and not on its length. The second set of values has scattering in proportion to the density of states, which in doped crystals missed measurements by more, nearly always falling short, and sometimes had the wrong sign.", "Doping only moves the Fermi level in the static crystal's bands, which is crude at 10²¹ per cm³. Phonon drag and polarons are left out, and whether the crystal can be so doped or so heated isn't calculated.", "The remaining notes are on the crystal's structure and ground state.", "The gap in r²SCAN is typically 20 to 30% too narrow, by our tests."], "caution": "Some of these results are doubtful; see the notes after them.", "structure": {"cell": {"a": 8.399, "c": 7.287}, "sites": [["K", "3a", 0, 0, 0], ["Li", "18g", 0.3448, 0, 0.5], ["Bi", "3b", 0, 0, 0.5], ["O", "18h", 0.1237, 0.8763, 0.6557]], "relaxed_in": "r²SCAN", "starting_structure": "a measured one from the Crystallography Open Database"}, "values": {"net_doping_per_cm3": [1e+18, 1e+19, 1e+20, 1e+21], "seebeck_coefficient_microvolt_per_K": {"300 K": [744, 546, 349, 159], "600 K": [808, 610, 412, 215], "900 K": [841, 643, 444, 246]}, "seebeck_coefficient_with_scattering_by_density_of_states_microvolt_per_K": {"300 K": [682, 485, 292, 127], "600 K": [781, 582, 385, 195], "900 K": [820, 622, 424, 227]}, "seebeck_coefficient_by_axis_microvolt_per_K": {"a": {"300 K": [743, 545, 348, 160], "600 K": [809, 611, 413, 216], "900 K": [842, 643, 445, 246]}, "c": {"300 K": [746, 548, 350, 156], "600 K": [807, 609, 410, 213], "900 K": [840, 642, 444, 245]}}, "conductivity_over_relaxation_time_1e18_per_ohm_m_s": {"300 K": [0.017, 0.17, 1.7, 16], "600 K": [0.014, 0.14, 1.4, 14], "900 K": [0.012, 0.12, 1.2, 12]}, "conductivity_over_relaxation_time_by_axis_1e18_per_ohm_m_s": {"a": {"300 K": [0.015, 0.15, 1.5, 14], "600 K": [0.013, 0.13, 1.3, 12], "900 K": [0.011, 0.11, 1.1, 10]}, "c": {"300 K": [0.022, 0.22, 2.2, 21], "600 K": [0.018, 0.18, 1.8, 17], "900 K": [0.015, 0.15, 1.5, 14]}}, "fermi_level_below_the_valence_band_top_eV": {"300 K": [-0.15, -0.09, -0.03, 0.04], "600 K": [-0.37, -0.25, -0.13, 0.0], "900 K": [-0.6, -0.42, -0.24, -0.05]}, "conductivity_mass_in_electron_masses": {"300 K": [1.6, 1.6, 1.6, 1.7], "600 K": [1.9, 1.9, 2.0, 2.0], "900 K": [2.3, 2.3, 2.3, 2.4]}, "seebeck_mass_in_electron_masses": {"300 K": [7.0, 7.0, 7.0, 6.6], "600 K": [5.7, 5.7, 5.7, 5.4], "900 K": [4.9, 4.9, 4.9, 4.7]}, "highest_power_factor_over_relaxation_time_1e10_W_per_m_K2_s": {"300 K": 41, "600 K": 64, "900 K": 71}, "doping_at_that_power_factor_per_cm3": {"300 K": 9e+20, "600 K": 1e+21, "900 K": 1e+21}, "seebeck_coefficient_at_that_power_factor_microvolt_per_K": {"300 K": 168, "600 K": 215, "900 K": 246}, "gap_of_these_bands_eV": 2.36}, "ground_state": {"method": "r²SCAN", "program": "dft", "energy_above_hull_meV_per_atom": 0, "magnetic_order": "none"}, "notes_on_the_results": {"notes": ["The bands have a gap of 2.36 eV, against a gap of 2.32 eV without spin–orbit coupling.", "Within 0.3 eV of their top, the valence bands have maxima at Γ (one valley), at the zone-boundary point k = (0.5, 0, 0.5) (3 valleys, 0.01 eV lower), at the zone-boundary point k = (0.5, 0.5, 0) (3 valleys, 0.02 eV lower), at a point near k = (0, 0.01, 0.69) (2 valleys, 0.11 eV lower) and further off at other points. Here k is in the reciprocal axes of the conventional cell. Valleys with a barrier of under 15 meV between them count as one.", "The highest power factor is sought among the dopings of 10¹⁷ to 10²¹ per cm³ that give the coefficient the carriers' own sign, and leave the Fermi level within 0.5 eV of the gap. At 600 and 900 K it is still rising at one of those limits."]}, "run_times": {"this_property": ["r²SCAN+SOC single point with band energies, 3 runs (14 atoms, 80 k-points): from 5 s (bands at 3 k-points) to 32 s (bands at 166 k-points) on 16 vCPUs (AMD EPYC), summing to 48 s.", "BoltzTraP2, band interpolation and Boltzmann transport (14 atoms, 10 bands, 181 irreducible k-points): 6 s on 4 vCPUs (Intel Xeon).", "BoltzTraP2, band interpolation and search for valleys (14 atoms, 10 bands, 181 irreducible k-points): 2 s on 4 vCPUs (Intel Xeon).", "Together these used 13 vCPU-minutes."]}}